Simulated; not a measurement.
{"defect": "interstitial F", "place": "2.0 Å from the electrode's outer plane at interface 1", "stack": "amorphous Ta₂O₅ between TiN(001) electrodes with 5.2 more O per nm²", "series": ["Interstitial F, in a stack of amorphous Ta₂O₅ between TiN(001) electrodes with 5.2 more O per nm², by its depth", "Interstitials at interface 1, in a stack of amorphous Ta₂O₅ between TiN(001) electrodes with 5.2 more O per nm², by the element", "Interstitial F at the interface, for amorphous Ta₂O₅ between electrodes, by the electrode"], "model": "The clean cell has 282 atoms and an area of 116 Å², with sides of 10.8 and 10.8 Å. It repeats the electrode and the oxide with no vacuum, so it's a shorted capacitor with two interfaces, whose outer planes of metal are 21.3 Å apart. The electrode is 5 atomic planes of rock-salt TiN(001). It has r²SCAN's lattice. The oxide has 6 O atoms beyond its formula for each interface. So thin a glass lies partly in layers along the electrodes. The learned potential PET-MAD melted the oxide and cooled it over 19 ps to its bulk's density, with springs that kept the electrode whole and the layers from mixing. r²SCAN took the lowest of 3 such stacks, tried 28 local disturbances on it (none of the last round lowered it by over 0.06 eV), and relaxed its atoms and period. It is one model, and a real interface has many structures. A barrier comes from a straight line through the oxide's inner potentials, extended towards the metal, though in a glass they can bend. ", "method": "Plane-wave PAW DFT, with waves that fade out about a cutoff of 510 eV and end at 561, a shifted 2×2×1 k-mesh and 0.2 eV of Gaussian smearing, extrapolated to none. The meta-GGA r²SCAN relaxed all the atoms. The screened hybrid HSE06, the meta-GGA LAK and the GGA PBEsol are single points on its structures. Each functional's last run had a search for lower electronic states, and a free spin unless a note says otherwise. A hybrid gives the oxide the widest gap of these, and is the least suited to the metal. The learned potential PET-MAD tried it in 14 voids of this region, and relaxed 30 more starts around the best. r²SCAN relaxed 5 of the resulting forms. Before r²SCAN's lowest form was chosen, another learned potential relaxed 64 distortions of the best so far, and r²SCAN relaxed 3 of the new forms that it gave. The lattice is the clean stack's. Every formation energy includes r²SCAN's step to a 4×4×1 mesh, which is −0.07 eV. The oxide's band edges are its bulk's in the same functional, lined up by the potential at its inner atoms. A glass's lie in the tails of its bands. The cell is neutral, so any charge on the defect comes from the electrodes, whose Fermi level sets it. Every value is for this cell's 8.6 × 10¹³ defects per cm², with no correction to a lone defect. Inside the oxide that density favours smaller charges, lowers a positive defect's levels and raises a negative one's. No value has vibrations or temperature.", "known_errors": "Against 10 measured barriers for electrons, in stacks with stoichiometric interfaces, HSE06 was 1.34 eV off on average (42% of their size), mostly too low. That failed our check, as it did no better between like cases than predicting no change. Against 8 measured barriers for electrons, in stacks with oxidised interfaces, HSE06 was 0.80 eV off on average (25% of their size), mostly too low. That failed our check, as it did no better between like cases than predicting no change. A defect's shift of the barrier had the measured sign in 9 of 9 cases in HSE06, as a median over sites, though 7 of those medians were under 0.1 eV. No formation energy or size of a shift was checked. Where this model's barriers differ from a real gate's, a defect inside the oxide can take another charge there, and its energy differs by about its charge times that. In r²SCAN, doubling the cell's area (at one k-point) lowered the formation energies of charged defects inside the oxide by 0.07 to 0.21 eV in HfO₂ (four cases, averaging 3.5% of their mean size) and by 0.4 to 0.5 eV in SiO₂ (three, 23%). It moved two in amorphous Al₂O₃ by −0.1 and +0.7 eV, the second of which had rebuilt the small cell's glass, and two at an interface by up to 0.06 eV. A harder search, from other random starts, agreed within 0.02 eV in 22 of 23 sampled cases, and lowered one O vacancy in a glass by 1.4 eV (23%). Both used only PET-MAD. Further starts from another learned potential lowered 5 of 50 cases by over 0.1 eV, by a median of 0.4 eV (19%) and up to 4.8, and the method says whether this case had those. No search annealed, so a lower form can still be missed, above all in a glass.", "conventions": "A formation energy exchanges atoms with F₂ molecules. Edges and peaks count from the Fermi level, and the near atoms' places from the defect, with z rising through the oxide from interface 1 to 2. The barrier runs from the Fermi level to the oxide's conduction edge. The bands' shift fades towards a far electrode because the two are shorted. The barrier's shift follows that of the bands back to the nearer interface, and a positive one raises the electrode's effective work function. A peak is one in the density of Kohn–Sham states on the oxide's atoms near the defect, between −5 and +2.8 eV, and isn't a charge transition level. An orbital of both spins that lay wholly on those atoms would count as two states.", "formation_energy_eV": {"HSE06": -2.56, "LAK": -2.94, "r²SCAN": -2.84, "PBEsol": -2.51}, "electron_barrier_of_the_clean_interface_eV": {"HSE06": 1.35, "LAK": 1.17, "r²SCAN": 1.09, "PBEsol": 0.96}, "shift_of_that_barrier_eV": {"HSE06": 0.17, "LAK": 0.17, "r²SCAN": 0.16, "PBEsol": 0.15}, "agreement_of_the_functionals": {"formation_energy": "the same sign in all, with a spread of 0.43 eV, or 16% of its mean size", "shift_of_the_barrier": "the same sign in all, with a spread of 0.02 eV, or 12% of its mean size"}, "relaxed_structure": {"r²SCAN": {"bonds_angstrom": {"F283": {"Ti109": 1.82}}, "new_bonds_between_host_atoms_angstrom": {"O222–Ta228": 2.09}, "broken_bonds_angstrom": {"N79–Ti109": 2.78}, "largest_move_of_a_host_atom_angstrom": {"within 5 Å": 0.89, "beyond": 0.19}, "near_atoms_angstrom": {"F283": [0.0, 0.0, 0.0], "Ti109": [-0.99, -0.44, -1.46], "O222": [-2.17, -0.84, 0.27], "N115": [1.24, 0.0, -2.17], "O271": [0.57, 2.47, -0.05], "O209": [0.0, -2.3, 1.57], "O234": [1.94, -2.03, -0.09], "O185": [1.35, -0.06, 2.48], "Ti130": [0.71, 2.07, -1.79], "N105": [-1.32, 1.58, -2.15], "Ta157": [1.85, -1.7, 1.77], "O276": [-1.52, -0.26, 2.68], "N106": [-0.51, -2.44, -2.03], "Ti126": [1.62, -2.06, -1.88], "Ta149": [-1.84, -2.16, 1.7], "O275": [3.37, 0.7, 0.04], "Ta228": [-3.34, 0.44, 1.43]}}}, "other_minima_without_the_electronic_search": {"r²SCAN": [{"eV_higher": 0.11, "bonded_to": "one Ti"}, {"eV_higher": 0.21, "bonded_to": "one Ta and one Ti"}, {"eV_higher": 0.35, "bonded_to": "one Ta and one Ti"}, {"eV_higher": 0.78, "bonded_to": "two Ti"}, {"eV_higher": 0.87, "bonded_to": "one Ti"}]}, "electrons": {"HSE06": {"oxide_edges_nearest_the_defect_in_the_clean_stack_eV": {"valence": -3.43, "conduction": 1.35}, "those_edges_as_the_layer_of_defects_shifts_them_eV": {"valence": -3.33, "conduction": 1.46}, "peaks_that_it_adds_in_that_gap": "none found", "bader_electrons_gained_by_the_electrode": -0.48, "bader_charges": {"F283": -0.69, "Ti109": 2.21}, "their_changes_from_the_clean_stack": {"Ti109": 0.08}, "spin_on_the_near_atoms_muB": 0.0, "shift_of_the_oxide's_bands_eV_by_distance_from_that_interface": {"5 Å": 0.11, "8 Å": 0.13, "11 Å": 0.13, "14 Å": 0.11, "17 Å": 0.07}}, "LAK": {"oxide_edges_nearest_the_defect_in_the_clean_stack_eV": {"valence": -2.74, "conduction": 1.17}, "those_edges_as_the_layer_of_defects_shifts_them_eV": {"valence": -2.64, "conduction": 1.27}, "peaks_that_it_adds_in_that_gap": "none found", "bader_electrons_gained_by_the_electrode": -0.48, "bader_charges": {"F283": -0.68, "Ti109": 2.19}, "their_changes_from_the_clean_stack": {"Ti109": 0.06}, "spin_on_the_near_atoms_muB": 0.0, "shift_of_the_oxide's_bands_eV_by_distance_from_that_interface": {"5 Å": 0.1, "8 Å": 0.13, "11 Å": 0.12, "14 Å": 0.11, "17 Å": 0.07}}, "r²SCAN": {"oxide_edges_nearest_the_defect_in_the_clean_stack_eV": {"valence": -2.63, "conduction": 1.09}, "those_edges_as_the_layer_of_defects_shifts_them_eV": {"valence": -2.53, "conduction": 1.19}, "peaks_that_it_adds_in_that_gap": "none found", "bader_electrons_gained_by_the_electrode": -0.46, "bader_charges": {"F283": -0.67, "Ti109": 2.14}, "their_changes_from_the_clean_stack": {"Ti109": 0.07}, "spin_on_the_near_atoms_muB": 0.0, "shift_of_the_oxide's_bands_eV_by_distance_from_that_interface": {"5 Å": 0.1, "8 Å": 0.13, "11 Å": 0.12, "14 Å": 0.11, "17 Å": 0.07}}, "PBEsol": {"oxide_edges_nearest_the_defect_in_the_clean_stack_eV": {"valence": -2.3, "conduction": 0.96}, "those_edges_as_the_layer_of_defects_shifts_them_eV": {"valence": -2.21, "conduction": 1.05}, "peaks_that_it_adds_in_that_gap": [{"eV": -2.06, "state": "filled", "states_on_the_near_atoms": 0.7, "mostly_on": ["O222", "F283", "O276", "O271"]}], "bader_electrons_gained_by_the_electrode": -0.44, "bader_charges": {"F283": -0.64, "Ti109": 2.03}, "their_changes_from_the_clean_stack": {"Ti109": 0.07}, "spin_on_the_near_atoms_muB": 0.0, "shift_of_the_oxide's_bands_eV_by_distance_from_that_interface": {"5 Å": 0.09, "8 Å": 0.12, "11 Å": 0.11, "14 Å": 0.1, "17 Å": 0.06}}}, "run_times": ["survey of an interstitial's places with the learned potential PET-MAD (283 atoms): 137 s on 16 vCPUs (Intel Xeon).", "search of the defect's forms with the learned potential PET-MAD (283 atoms): 482 s on 16 vCPUs (AMD EPYC).", "relaxation with r²SCAN, 9 runs (282 to 283 atoms): 140 to 1,212 s each on 16 vCPUs (AMD EPYC, AMD EPYC 9755, Intel Xeon, Intel Xeon 6975P-C).", "single point with r²SCAN, 4 runs (282 to 283 atoms): 389 to 1,378 s each on 32 vCPUs (AMD EPYC, AMD EPYC 9755).", "relaxations with a learned potential, and not DFT (283 atoms): 15 s on one shared H100.", "single point with HSE06 (282 atoms): 228 s on one H200.", "run in the DFT code that needed a larger machine (283 atoms): 2,957 s on 60 vCPUs (Intel Xeon).", "single point with HSE06 (283 atoms): 302 s on one H100.", "single point with LAK, 2 runs (282 to 283 atoms): 669 to 2,714 s each on 32 vCPUs (AMD EPYC, AMD EPYC 9755).", "single point with PBEsol, 2 runs (282 to 283 atoms): 450 to 1,371 s each on 32 vCPUs (AMD EPYC, Intel Xeon)."]}